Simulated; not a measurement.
{"subject": "Diffusion of one Mo adatom on Ag(110)", "series": ["Adatoms on Ag(110), in which the adatom changes", "Mo adatoms on metals' fcc (110) faces, in which the substrate's metal changes"], "substrate": "The cell has Ag₈₄ and one adatom, in 11.53 × 12.23 Å at 90°, and is 24.1 Å high. It was cut from the fcc crystal (a = 4.077 Å in r²SCAN+rVV10), with close-packed rows along x, and its lowest 36 atoms are held. The clean slab was relaxed in each semilocal method, also from one random shake, which found nothing lower by over 0.02 eV. No other reconstruction was tried, whatever the real face does.", "method": {"r²SCAN+rVV10": "Plane-wave PAW in the DFT code, with a cutoff of 450 eV (the middle of a smooth one), 3 × 3 k-points centred on Γ, Gaussian smearing of 0.15 eV extrapolated to zero, and a dipole correction. Spin is collinear, with a free moment. Each site and saddle is converged to 0.03 eV/Å on DFT's own forces, and each saddle's DFT curvature along its path is negative or nearly zero, unless a doubt says otherwise. Forces had an SCF tolerance of 1e-6 eV an atom, which is looser than the default. Each energy had the default, and the program's search for lower electronic states.", "PBEsol": "Converged in the same way at its own lattice constant (-0.6%), with a cutoff of 420 eV. Its points began at r²SCAN+rVV10's, and it had no search of its own for other sites or paths.", "RPBE": "Converged in the same way at its own lattice constant (+3.3%), with a cutoff of 420 eV. Its points began at r²SCAN+rVV10's, and it had no search of its own for other sites or paths.", "search": "The learned potential PET-MAD-S v1.6.0 and then PET-OMat-S v1.0.0, corrected to this case's 18 r²SCAN+rVV10 points, proposed the structures. From 7 unlike places it found 1 site and traced 3 paths between sites, and 2 exchanges with one surface atom, of which DFT followed the lowest if it came within about 0.6 eV of the hops. Every energy here is DFT's, but which sites a saddle joins, and the stability of each point in other directions, rest on that corrected potential.", "left_out": "The energies have no zero-point or thermal part, and no spin–orbit coupling. The cell is neutral, and the surface has no defects but those named."}, "known_errors": ["Against 87 measured barriers on flat faces, mostly of metals, r²SCAN+rVV10's median error is 26% (0.08 eV), more often too high than too low, which misses our mark of 20%. Between cases that share an adatom or a substrate and differ by over 0.1 eV, it has the right order in 169 of 186 pairs, with a mean error of 47% of the mean difference. The measurements have errors too, and those of different laboratories sometimes differ severalfold. On the 67 that all three have, the median errors are 25% in r²SCAN+rVV10, 26% in PBEsol and 19% in RPBE.", "Against 26 measured adsorption energies of metal atoms, nearly all on metals, r²SCAN+rVV10's median error is 26% (0.53 eV; always guessing the measured median gives 15%), and it binds too strongly in 21. That misses our mark of 10%.", "A harder search from other starts, begun on another potential, was made for 24 random cases of this sort. It changed none of 31 barriers by over 0.03 eV, and 2 more had a value in only one of the searches. Rearranged structures are only met by chance, and it met one over 0.1 eV below the usual search's lowest in 1 of those cases. In one its lowest site was 1.6 eV (20%) higher.", "In 15 random cases on flat metals, two more layers with a finer k-mesh and more vacuum changed barriers by a mean of 0.01 eV (2% of their mean size) and at most 0.03 eV, and adsorption energies by a mean of 0.04 eV (1% or less of their mean size) and at most 0.14 eV. In 1 case the larger cell gave no barrier. In one more the two cells' lowest sites were unlike structures, 2.8 eV apart.", "In 11 random cases on flat metals, a wider cell changed barriers by a mean of 0.01 eV (3% of their mean size) and at most 0.07 eV, and adsorption energies by a mean of 0.04 eV (1% of their mean size) and at most 0.11 eV. In one more the two cells' lowest sites were unlike structures, 1.1 eV apart."], "meanings": "An adsorption energy is from the clean slab and the free atom, and is negative where the atom binds. A barrier for hopping is the highest saddle on the lowest route that was found from the adatom's lowest site to a copy of it, less that site's energy. A structure counts as rearranged, and not as a site, if an atom of the slab has left its place, or if the adatom lies over 2 Å below where it would touch the slab from above (by covalent radii). In an exchange the adatom takes a surface atom's place, and that atom becomes the adatom. Its barrier also counts from the lowest site.", "doubts": ["Some of these results are doubtful; see the notes after them."], "energies_eV": {"barrier for hopping, in any other direction": {"r²SCAN+rVV10": 1.068, "PBEsol": 1.35, "RPBE": 0.96}, "barrier for exchange with a surface atom": {"r²SCAN+rVV10": 0.205, "PBEsol": 0.191, "RPBE": 0.137}, "adsorption energy": {"r²SCAN+rVV10": -2.481, "PBEsol": -2.921, "RPBE": -1.941}, "adsorption energy in the rearranged structure": {"r²SCAN+rVV10": -2.813}}, "not_found": ["The barrier for hopping in the easiest direction isn't given in r²SCAN+rVV10, PBEsol and RPBE, as r²SCAN+rVV10's lowest route shares its saddle with a downhill exchange, so the atom may be trapped on the way. That route's top lies 0.20, 0.19 and 0.14 eV above the site."], "agreement_between_methods": ["The adsorption energy spans 0.980 eV among these 3 methods, or 40% of their mean size.", "They agree on the sign of each energy that more than one of them gives."], "rates_per_second": {"about": "At 25, 100, 250 and 400 °C, for crossing one copy of that saddle from the site that its barrier counts from, by transition-state theory with no tunnelling or recrossing. Every method takes r²SCAN+rVV10's prefactors, which treat the adatom alone, on a held slab, as a quantum harmonic oscillator. The prefactors haven't been checked against measurements, and an error of 0.1 eV in a barrier changes a rate 49-fold at 25 °C and 5.6-fold at 400 °C.", "hopping, in any other direction": {"prefactor": "3.3e12, 3.3e12, 3.3e12, 3.3e12 (from vibrations of 1.9, 3.2 and 3.4 THz at the site, and 1.9 and 3.3 THz across the saddle)", "r²SCAN+rVV10": "2.9e-6, 1.2e-2, 1.7e2, 3.3e4", "PBEsol": "5.0e-11, 1.9e-6, 3.2e-1, 2.6e2", "RPBE": "2.0e-4, 3.6e-1, 1.9e3, 2.1e5", "fastest_over_slowest": "3.9e6, 1.9e5, 5.7e3, 8.3e2"}, "exchange with a surface atom": {"prefactor": "3.3e12, 3.3e12, 3.3e12, 3.3e12 (assumed to be that for hopping in any other direction, so these rates may be tenfold off or more)", "note": "The barrier is under 3 kT from 400 °C in RPBE. The motion is then no longer by separate hops, and the rate is only a scale.", "r²SCAN+rVV10": "1.1e9, 5.6e9, 3.5e10, 9.6e10", "PBEsol": "2.0e9, 8.7e9, 4.7e10, 1.2e11", "RPBE": "1.6e10, 4.7e10, 1.6e11, 3.1e11", "fastest_over_slowest": "14, 8.3, 4.5, 3.2"}}, "routes_in_r²SCAN+rVV10": {"barrier for hopping, in any other direction": "The route runs across the close-packed rows. On the corrected potential the route has 1 move, of 4.1 Å, and advances by (0.0, -4.1) Å.", "barrier for exchange with a surface atom": "On the corrected potential the Ag atom that is pushed out ends 5.1 Å from where the adatom was, across the close-packed rows."}, "sites_and_saddles_in_r²SCAN+rVV10": {"lowest site": {"place": "a hollow of the trough", "nearest_neighbours_A": "1 Ag at 2.82, 3 Ag at 2.88, 1 Ag at 2.89", "height_over_the_clean_slab's_outermost_atom_A": 1.39, "most_displaced_atom_of_the_slab": "Ag, by 0.11 Å", "adatom's_Bader_charge_e": 0.42, "adatom's_Hirshfeld_moment_muB": 4.3, "cell's_moment_muB": 4.65, "change_in_the_work_function_eV": -0.18, "atoms_around_the_adatom_A": "Mo 0.00 0.00 0.00; Ag 0.00 0.00 -2.82; Ag 1.44 2.09 -1.37; Ag -1.44 -2.09 -1.37; Ag -1.44 2.09 -1.38; Ag 1.44 -2.09 -1.37; Ag -2.87 0.00 -2.68; Ag 2.87 0.00 -2.68"}, "saddle of the hop in the easiest direction, whose barrier isn't given": {"energy_over_the_lowest_site_eV": 0.205, "nearest_neighbours_A": "2 Ag at 2.77, 1 Ag at 2.79, 1 Ag at 2.98, 1 Ag at 3.05", "height_over_the_clean_slab's_outermost_atom_A": 1.12, "most_displaced_atom_of_the_slab": "Ag, by 0.97 Å, with its neighbours 1 Ag at 2.70, 1 Ag at 2.72, 1 Mo at 2.77, 1 Ag at 2.88, 1 Ag at 2.95, 1 Ag at 3.15 Å", "adatom's_Bader_charge_e": 0.43, "adatom's_Hirshfeld_moment_muB": 4.17, "cell's_moment_muB": 4.55, "change_in_the_work_function_eV": -0.1, "adatom's_rough_share_of_the_motion_along_the_path": 0.4, "atoms_around_the_adatom_A": "Mo 0.00 0.00 0.00; Ag -0.62 2.61 -0.67; Ag 0.90 -0.31 -2.60; Ag -0.61 -2.48 -1.11; Ag 2.17 1.74 -1.09; Ag -1.94 -0.26 -2.34; Ag 2.23 -2.25 -1.08; Ag -3.36 1.80 -1.07"}, "saddle of the hop in another direction": {"energy_over_the_lowest_site_eV": 1.068, "place": "a short bridge, on a row", "nearest_neighbours_A": "2 Ag at 2.78", "height_over_the_clean_slab's_outermost_atom_A": 2.33, "most_displaced_atom_of_the_slab": "Ag, by 0.05 Å", "adatom's_Bader_charge_e": 0.27, "adatom's_Hirshfeld_moment_muB": 5.01, "cell's_moment_muB": 5.4, "change_in_the_work_function_eV": -0.28, "adatom's_rough_share_of_the_motion_along_the_path": 0.97, "atoms_around_the_adatom_A": "Mo 0.00 0.00 0.00; Ag 1.48 0.01 -2.36; Ag -1.49 0.01 -2.35; Ag 0.00 -2.03 -3.65; Ag 0.00 2.04 -3.65; Ag 1.44 -4.06 -2.33; Ag -1.45 -4.06 -2.33; Ag 1.44 4.07 -2.33; Ag -1.45 4.07 -2.33; Ag 4.32 0.00 -2.32; Ag -4.33 0.00 -2.33"}, "end of the exchange": {"nearest_neighbours_A": "1 Ag at 2.87, 1 Ag at 2.88, 1 Ag at 2.89, 1 Ag at 2.90, 1 Ag at 2.91, 2 Ag at 2.93, 1 Ag at 2.96", "height_over_the_clean_slab's_outermost_atom_A": 0.11, "most_displaced_atom_of_the_slab": "Ag, by 2.90 Å, with its neighbours 1 Ag at 2.72, 1 Ag at 2.77, 1 Ag at 2.79, 1 Ag at 2.83, 1 Mo at 2.87 Å", "place": "in the place of the atom that it pushed out", "adatom's_Bader_charge_e": 0.54, "adatom's_Hirshfeld_moment_muB": 3.76, "cell's_moment_muB": 4.31, "change_in_the_work_function_eV": -0.05, "atoms_around_the_adatom_A": "Mo 0.00 0.00 0.00; Ag -1.59 -2.08 1.17; Ag 1.44 2.02 -1.45; Ag -1.45 2.03 -1.45; Ag 1.44 -2.06 -1.44; Ag 2.90 -0.02 -0.12; Ag -2.92 0.03 -0.07; Ag 0.00 -0.01 -2.93; Ag -1.45 -2.06 -1.54; Ag -0.01 4.03 -0.11; Ag -0.02 -4.08 -0.07; Ag 2.88 -0.02 -2.94; Ag -2.90 -0.01 -2.93"}}, "clean_surface": {"work_function_eV": {"r²SCAN+rVV10": 4.19, "PBEsol": 4.29, "RPBE": 3.98}, "top_layer's_d_band_centre_from_the_Fermi_level_eV": {"r²SCAN+rVV10": {"Ag": -4.32}}}, "free_atom": {"moment_muB": {"r²SCAN+rVV10": 6.0, "PBEsol": 6.0, "RPBE": 6.0}}, "notes_on_the_results": {"doubts": ["The search met a structure in which the atom has gone beneath the surface, or displaced or reacted with its atoms, and which is 0.33 eV lower in r²SCAN+rVV10. So any barriers are those of a metastable adatom. In r²SCAN+rVV10 that structure is the exchange's end."]}, "run_times": ["r²SCAN+rVV10 relaxation of a bulk metal in the DFT code (1 atoms): 8 s on 8 vCPUs (AMD EPYC).", "r²SCAN+rVV10 relaxation of a clean slab (84 atoms): 518 s on 16 vCPUs (AMD EPYC).", "search for sites and paths on the learned potential PET-MAD-S v1.6.0 (85 atoms): 936 s on 8 vCPUs (AMD EPYC).", "r²SCAN+rVV10 single points that steer the search in the DFT code, 6 runs (85 atoms): 213 to 471 s each on 16 vCPUs (AMD EPYC, Intel Xeon).", "search for sites and paths on the learned potential PET-OMat-S v1.0.0, corrected to the DFT points so far, 3 runs (85 atoms): 167 to 265 s each on 8 vCPUs (AMD EPYC).", "r²SCAN+rVV10 points that settle a minimum, and its search for lower states, in the DFT code, 2 runs (85 atoms): 397 to 660 s each on 16 vCPUs (AMD EPYC).", "r²SCAN+rVV10 points that settle a saddle, and its search for lower states, in the DFT code, 2 runs (85 atoms): 565 to 1,272 s each on 16 vCPUs (AMD EPYC, Intel Xeon).", "r²SCAN+rVV10 single point of a clean slab, with the search for lower states, in the DFT code (84 atoms): 584 s on 16 vCPUs (AMD EPYC).", "r²SCAN+rVV10 states of a free atom in the DFT code (1 atoms): 25 s on 8 vCPUs (AMD EPYC).", "r²SCAN+rVV10 single points for the adatom's vibrations in the DFT code, 2 runs (85 atoms): 613 to 763 s each on 16 vCPUs (AMD EPYC).", "PBEsol relaxation of a bulk metal in the DFT code (1 atoms): 8 s on 8 vCPUs (AMD EPYC).", "PBEsol relaxation of a clean slab, 2 runs (84 atoms): 24 to 316 s each on 16 vCPUs (AMD EPYC).", "PBEsol single point of a clean slab, with the search for lower states, in the DFT code (84 atoms): 492 s on 16 vCPUs (AMD EPYC).", "PBEsol states of a free atom in the DFT code (1 atoms): 10 s on 8 vCPUs (AMD EPYC).", "PBEsol points that settle a minimum, and its search for lower states, in the DFT code (85 atoms): 334 s on 16 vCPUs (AMD EPYC).", "PBEsol points that settle a saddle, and its search for lower states, in the DFT code, 2 runs (85 atoms): 423 to 582 s each on 16 vCPUs (AMD EPYC).", "RPBE relaxation of a bulk metal in the DFT code (1 atoms): 8 s on 8 vCPUs (AMD EPYC).", "RPBE relaxation of a clean slab, 2 runs (84 atoms): 24 to 328 s each on 16 vCPUs (AMD EPYC).", "RPBE single point of a clean slab, with the search for lower states, in the DFT code (84 atoms): 362 s on 16 vCPUs (AMD EPYC).", "RPBE states of a free atom in the DFT code (1 atoms): 9 s on 8 vCPUs (AMD EPYC).", "RPBE points that settle a minimum, and its search for lower states, in the DFT code (85 atoms): 412 s on 16 vCPUs (AMD EPYC).", "RPBE points that settle a saddle, and its search for lower states, in the DFT code, 2 runs (85 atoms): 372 to 468 s each on 16 vCPUs (AMD EPYC)."]}